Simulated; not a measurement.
{"formula": "BaZnSi3O8", "space_group": "P-1", "property": "refractive index and optical absorption", "method": {"name": "r²SCAN by independent particles, moved to HSE06's gap, without excitons, local fields, phonons or spin–orbit coupling", "program": "dft", "known_error": "In our tests on 54 crystals with direct gaps over 1.2 eV, it missed the refractive index measured below the gap by 3% on average, while Abbe numbers were about a quarter too high, and absorption near the edge was often only half the measured."}, "notes": ["The onsets share the error of HSE06's gap. In our tests on 19 crystals other than halides to which it gave over 6 eV, HSE06 missed the measured gap, mostly an edge of absorption, by 0.65 eV on average, and was usually too narrow.", "The remaining notes are on the crystal's structure and ground state.", "The gap in r²SCAN is typically 20 to 30% too narrow, by our tests."], "values": {"refractive_index_at_long_wavelengths": 1.59, "electronic_permittivity": 2.53, "refractive_index_at_589_nm": 1.6, "refractive_index_at_589_nm_by_polarisation": {"at 39° from a": 1.59, "at 53° from c": 1.61, "at 15° from b": 1.61}, "birefringence_at_long_wavelengths": 0.018, "birefringence_at_589_nm": 0.019, "abbe_number": 70, "onset_of_direct_absorption_at_1_per_μm_eV": 6.33, "onset_above_band_gap_eV": 0.3, "onset_of_direct_absorption_at_10_per_μm_eV": 7.84, "direct_absorption_at_589_nm_per_μm": 0, "efficiency_of_an_ideal_solar_cell_0.5_μm_thick_by_direct_absorption_percent": 0.0}, "structure": {"cell": {"a": 7.306, "b": 7.583, "c": 8.189, "alpha": 113.33, "beta": 103.96, "gamma": 102.53}, "sites": [["Ba", "2i", 0.1301, 0.2878, 0.2592], ["Zn", "2i", 0.2136, 0.8201, 0.2044], ["Si", "2i", 0.2491, 0.1846, 0.8364], ["Si", "2i", 0.3314, 0.5842, 0.8291], ["Si", "2i", 0.366, 0.8063, 0.5907], ["O", "2i", 0.0424, 0.1288, 0.8703], ["O", "2i", 0.1993, 0.6743, 0.9442], ["O", "2i", 0.2553, 0.6948, 0.3632], ["O", "2i", 0.2701, 0.3357, 0.7408], ["O", "2i", 0.2688, 0.9724, 0.6996], ["O", "2i", 0.29, 0.6122, 0.6365], ["O", "2i", 0.3942, 0.1037, 0.3266], ["O", "2i", 0.4261, 0.3061, 0.0499]], "relaxed_in": "r²SCAN", "starting_structure": "a guess, made by putting other elements into another crystal's structure, and relaxing or resizing it with learned potentials"}, "ground_state": {"method": "r²SCAN", "program": "dft", "energy_above_hull_meV_per_atom": 0, "magnetic_order": "none"}, "notes_on_the_results": {"notes": ["Every transition is moved up by 1.22 eV, which makes the least direct gap 6.04 eV, as in HSE06. That is also its band gap, to within 0.02 eV.", "The transition across r²SCAN's least direct gap, at Γ, is weak: its Kane energy 2|p|²/m is 0.34 eV, as a mean over polarisations. The first transition at that point whose mean Kane energy is 1 eV or more lies 0.26 eV higher.", "Some polarisation reaches 1 per μm at 6.15 eV, and at 6.70 eV all of them do, a spread of 0.55 eV. The first polarisation lies at 57° from a and the last at 19° from a, 77° apart."]}, "run_times": {"this_property": ["HSE06 single point with band energies (26 atoms, 18 k-points, bands at 6 k-points): 35 s on 16 vCPUs (AMD EPYC).", "r²SCAN single point with independent-particle optics, 2 runs (26 atoms, 48 k-points): 19 s (1 k-point for the optics, 60 empty bands) and 4.0 min (90 empty bands) on 16 vCPUs (AMD EPYC).", "Together these used 79 vCPU-minutes."]}}